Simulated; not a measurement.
{"formula": "K2Li2US4", "space_group": "C2/m", "property": "orbital make-up of the electronic states", "method": {"name": "r²SCAN, with Löwdin's projections of the states", "program": "our DFT code", "known_error": "In our tests on 61 crystals, our DFT code and VASP agreed within 0.05 eV on a centre and 1 point on a share nine times in ten, but another choice of orbitals often changes a share by 10 to 60% of itself, and typically moves a centre by 0.1 eV, or by 0.3 for an early metal's d and 0.7 for a metal's p."}, "notes": ["Our DFT code projects the states on free atoms' orbitals, made orthogonal by Löwdin's method, and our own script averages over energy, so counts and shares are approximate.", "A shell's centre is the mean energy of the middle 80% of its filled states, over all its element's atoms, and its marks are the means around their 10% and 90% points. Its count includes its share of the bonds, so a formally empty shell has one too.", "Energies are from the valence-band top, and states are counted down to −12 eV, or −17 for K 3p, U 6d and S 3p. A shell may have gaps between its marks, so its centre is a mean and needn't be a level. Weight in a distant band can pull a mark far out, and the centre too.", "In reality the 5f states of U are much changed by spin–orbit coupling and by correlation, which are left out, so their figures are only a rough guide.", "The shares of the highest filled and the lowest empty state are means over any states that are degenerate with them. Those within 0.3 eV can differ, since a flatter band nearby can outweigh that state.", "The rest of the states lies in shells that aren't named, such as most elements' outer s, or in no orbital, as between the atoms. Most metals' empty p shells aren't projected on, so their neighbours' counts and shares take in part of that weight.", "The d shell of U is wide enough to take in part of the neighbours' states, so its weight in the filled states can be too high.", "The remaining notes are on the crystal's structure and ground state.", "A partly filled 5f shell has several states in r²SCAN, and a calculation can end in one that is up to 0.1 eV per atom above the lowest, with another gap and another ranking of the magnetic orders.", "The ground state's moments on uranium are the spins alone, without the orbital moments that spin–orbit coupling brings. The real moments on uranium, and their order, may be quite different, or they may vanish.", "r²SCAN puts the filled 5f levels of uranium too high and the empty ones too low, so the real gap may be much wider than r²SCAN's.", "r²SCAN can choose the wrong magnetic order, or give one to a crystal that really has none."], "caution": "The crystal's structure or ground state is in some doubt; see the notes after the results.", "values": {"filled_shells": {"K 3p": {"electrons_per_atom": 6.0, "centre_eV": -14.39, "lower_mark_eV": -14.5, "upper_mark_eV": -14.3}, "U 6d": {"electrons_per_atom": 2.4, "centre_eV": null, "lower_mark_eV": null, "upper_mark_eV": -2.5}, "U 5f": {"electrons_per_atom": 2.9, "centre_eV": -0.88, "lower_mark_eV": -2.6, "upper_mark_eV": -0.1}, "S 3p": {"electrons_per_atom": 4.9, "centre_eV": -2.69, "lower_mark_eV": -3.8, "upper_mark_eV": -1.8}}, "shares_within_0.3_eV_of_the_valence_band_top_percent": {"U 5f": 88, "S 3p": 9, "U 6d": 1, "the rest": 1}, "shares_within_0.3_eV_of_the_conduction_band_bottom_percent": {"U 5f": 83, "S 3p": 12, "U 6d": 1, "the rest": 4}, "shares_of_the_highest_filled_state_percent": {"U 5f": 83, "S 3p": 16, "the rest": 1}, "shares_of_the_lowest_empty_state_percent": {"U 5f": 86, "S 3p": 10, "the rest": 4}, "other_spins_edge_below_the_valence_band_top_eV": 1.54, "other_spins_edge_above_the_conduction_band_bottom_eV": 0.8, "top_and_bottom_have_opposite_spins": false}, "structure": {"cell": {"a": 14.751, "b": 4.098, "c": 7.465, "beta": 110.52}, "sites": [["K", "4i", 0.1377, 0, 0.5625], ["Li", "4i", 0.3173, 0, 0.0111], ["U", "2a", 0, 0, 0], ["S", "4i", 0.1955, 0, 0.1685], ["S", "4i", 0.4828, 0, 0.2314]], "relaxed_in": "r²SCAN", "starting_structure": "a calculated one from the Alexandria database"}, "ground_state": {"method": "r²SCAN", "program": "our DFT code", "energy_above_hull_meV_per_atom": null, "magnetic_order": "ferromagnetic", "kind_of_order_is_decided_in_this_method": false}, "notes_on_the_results": {"notes": ["Part of U 6d lies far down, among the s bands, which pull its lower mark down to −12.5 eV, and can pull its centre too, which comes out at −4.82 eV, so neither is given as a value.", "The highest energy at which K 3p holds most of the states is −14.28 eV, and the next band begins 1.15 eV above that.", "The remaining notes are on the crystal's structure and ground state.", "The magnetic order is undecided, since the lowest states are too close to rank with confidence.", "The gap can differ in other magnetic orders that lie close in energy.", "The f electrons can settle in several states here, and a plain start needn't reach the lowest. So after a first relaxation and search of the magnetic orders, our DFT code searched for it, on coarse settings and with no symmetry imposed. The r²SCAN structure and order were then found again, starting from that search's orbitals, which have less symmetry than the structure that is given, as the final ones may. A lower state may still exist, as in a larger cell. The crystal isn't compared with competing phases, since their orbitals weren't searched in that way. The ground state wasn't run with spin–orbit coupling."]}, "run_times": {"this_property": ["Our DFT code, r²SCAN single point with density of states (9 atoms, 200 k-points, 896-point k-mesh for the density of states, spin-polarised): 1.8 min on 16 vCPUs (Intel Xeon)."]}}